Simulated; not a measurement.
{"formula": "LaPdAuSi2", "space_group": "I-4m2", "property": "Bader charges", "method": {"name": "r²SCAN, with Bader's analysis of the density", "program": "our DFT code", "known_error": "In our tests on over 100 crystals, our DFT code's and VASP's mean charges of an element differed by 0.01 e in the median, and by about 0.3 e at most, in perchlorates, where our DFT code's match a calculation with all the electrons."}, "notes": ["A Bader charge is not an oxidation state: in a salt it's usually smaller, and in an alloy it also counts how the atoms share the space.", "Our own script averages the atoms' charges, and gives any maximum of the density on a bond between two like atoms of a non-metal or metalloid to those atoms.", "Electrons between the atoms, as in an electride, count as an atom's unless the density has a maximum there.", "The values leave out spin–orbit coupling."], "values": {"mean_charges_e": {"La": 1.6, "Pd": -0.65, "Au": -0.97, "Si": 0.01}, "mean_basin_volumes_Å3": {"La": 20.8, "Pd": 19.1, "Au": 22.0, "Si": 16.3}}, "structure": {"cell": {"a": 4.322, "c": 10.116}, "sites": [["La", "2a", 0, 0, 0], ["Pd", "2c", 0, 0.5, 0.25], ["Au", "2d", 0, 0.5, 0.75], ["Si", "4e", 0, 0, 0.3821]], "relaxed_in": "r²SCAN", "starting_structure": "a calculated one from the Open Quantum Materials Database"}, "ground_state": {"method": "r²SCAN", "program": "our DFT code", "energy_above_hull_meV_per_atom": 0, "magnetic_order": "none"}, "run_times": {"this_property": ["Our DFT code, r²SCAN single point with Bader charges (5 atoms, 972 k-points): 11 s on 4 vCPUs (AMD EPYC)."]}}